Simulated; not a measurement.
{"formula": "Ni2PdSb", "space_group": "Pmmn", "property": "electric field gradients and quadrupole couplings", "method": {"name": "r²SCAN", "program": "our DFT code", "known_error": "In our tests on 74 crystals, 83 quadrupole couplings of various elements lay typically 10% from the measured ones, and within 25% four times in five, though small ones can be far off."}, "notes": ["The gradients are for atoms at rest. Vzz is the tensor's principal value of largest size. A coupling is the size of eQVzz/h, for the isotope's tabulated quadrupole moment Q (Stone, IAEA, INDC(NDS)-0833, 2021).", "Spin–orbit coupling is left out, which can move the gradients at and beside Sb. In our tests it moved some heavy elements' by next to nothing, and Bi's in Bi₂Se₃ by over half.", "The gradient at Pd is what is left of large parts that cancel. In our repeats of gradients over 0.3 × 10²¹ V/m² that passed our other checks, our DFT code's and VASP's sizes differed by over a quarter at 3 of 36 sites of Pd and 12 of 55 of Pt.", "The gradient at Ni is less sure than the known error says. In our repeats of gradients over 0.3 × 10²¹ V/m² that passed our other checks, our DFT code's and VASP's sizes differed by over a quarter at 17 of 48 sites of Ni and 12 of 44 of Ir, against 4% of all others."], "caution": "Some of these results are doubtful; see the notes after them.", "structure": {"origin_choice": 2, "cell": {"a": 4.326, "b": 5.682, "c": 4.494}, "sites": [["Ni", "4e", 0.25, 0.001, 0.1875], ["Pd", "2a", 0.25, 0.25, 0.6919], ["Sb", "2b", 0.25, 0.75, 0.7087]], "relaxed_in": "r²SCAN", "starting_structure": "a calculated one from the Alexandria database"}, "values": {"sites": {"Ni": {"Vzz_1e21_V_per_m2": -0.68, "asymmetry": 0.17, "isotope": "61Ni", "quadrupole_coupling_size_MHz": 2.66, "highest_NQR_line_MHz": 1.34}, "Pd": {"Vzz_1e21_V_per_m2": -1.51, "asymmetry": 0.38, "isotope": "105Pd", "quadrupole_coupling_size_MHz": 24.1, "highest_NQR_line_MHz": 7.03}, "Sb": {"Vzz_1e21_V_per_m2": -2.08, "asymmetry": 0.73, "Vzz_axis": "along a", "isotope": "121Sb", "quadrupole_coupling_size_MHz": 27.3, "highest_NQR_line_MHz": 7.54}}}, "ground_state": {"method": "r²SCAN", "program": "our DFT code", "energy_above_hull_meV_per_atom": 76, "magnetic_order": "none"}, "notes_on_the_results": {"notes": ["By Löwdin's projections, Sb's p orbital along the axis of Vzz holds 1.22 electrons, and the two across it 1.20 each on average. These counts move charge from anions to cations, so they compare only between sites with like neighbours, and to about 0.03 electron. In our tests an imbalance of under 0.2 electron followed the gradient poorly.", "At Ni and Pd, a coarser mesh of k-points may change the gradient by up to a quarter, or by 0.04 × 10²¹ V/m² where it is small."]}, "run_times": {"this_property": ["Our DFT code, r²SCAN single point with electric field gradients, 2 runs (8 atoms): 16 s (1,600 k-points) and 25 s (3,600 k-points) on 16 vCPUs (AMD EPYC).", "Our DFT code, r²SCAN single point (8 atoms, 768 k-points): 37 s on 4 vCPUs (AMD EPYC).", "Together these used 13 vCPU-minutes."]}}